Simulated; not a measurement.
{"formula": "W0.75Pt0.25Se2", "space_group": "P6_3/mmc", "property": "random alloy", "of": {"alloy": "W1-xPtxSe2", "x": 0.25}, "method": {"name": "r²SCAN+rVV10 on a special quasirandom cell of 60 atoms, at 0 K and without the entropy of mixing; the gap is HSE06's without spin–orbit coupling, from that cell's highest filled level to its lowest empty one", "program": "The DFT code, and icet 4.0 for the arrangement", "known_error": "In our tests on nine compounds of Pd, Pt or Ir without moments, none an oxide, fluoride or chloride, HSE06 missed the measured gap by 0.3 eV on average, either way."}, "notes": ["Those differ slightly, which adds to the error of any difference between the runs, and can by itself fail a check.", "The gap is that of one small arrangement, whose outermost levels may lie on a few atoms, so it can differ in a larger cell.", "Without a U, r²SCAN's gap in a compound with moments on an open d shell can be several times too narrow, or missing.", "Spin–orbit coupling is left out, which may narrow the gap.", "The distances are means over each shared site's 6 nearest atoms in the structure that is given, and leave out any bond that the cell has formed since.", "The formation energy is relative to fcc Pt, bcc W and trigonal Se.", "Our list of phases has no other structure of this formula, so none was compared."], "caution": "Some of these results are doubtful; see the notes after them.", "structure": {"cell": {"a": 3.387, "c": 13.161}, "sites": [[{"W": 0.75, "Pt": 0.25}, "2c", "1/3", "2/3", 0.25], ["Se", "4f", "1/3", "2/3", 0.6257]], "relaxed_in": "r²SCAN+rVV10", "starting_structure": "one between the relaxed WSe2 and PtSe2, both begun in the structure of WSe2, which is a measured one from the Crystallography Open Database"}, "values": {"band_gap_eV": 0.52, "mixing_energy_meV_per_atom": 32.5, "interaction_parameter_eV_per_shared_site": 0.52, "formation_energy_eV_per_atom": -0.424, "net_spin_moment_μB_per_atom": 0.0, "mean_sizes_of_spin_moments_in_atomic_spheres_μB": {"W": 0.09}, "density_g_per_cm3": 8.76, "volume_Å3_per_atom": 21.78, "volume_above_vegards_law_percent": 4.7, "mean_lengths_of_the_given_structures_bonds_Å": {"W–Se": 2.55, "Pt–Se": 2.69}}, "ground_state": {"method": "r²SCAN+rVV10", "program": "dft", "energy_above_hull_meV_per_atom": 147}, "notes_on_the_results": {"notes": ["The cell didn't keep the structure that is given, since its atoms lie 0.35 Å (rms) from their sites, so its values are those of a distorted form.", "PtSe2 keeps this space group, but differs much from WSe2 in its atoms' places or its cell's shape, and the mixing energy and Vegard's law are taken from that form.", "By a learned potential, WSe2 would distort in this structure and gain 1 meV per atom. Its energy and volume leave that out, while the alloy's cell was free to distort, so the mixing energy may be too low, and the departure from Vegard's law may be the distortion's.", "By a learned potential, PtSe2 would distort in this structure and gain 206 meV per atom. Its energy and volume leave that out, while the alloy's cell was free to distort, so the mixing energy may be too low, and the departure from Vegard's law may be the distortion's.", "Among measured and predicted phases the hull is of WSe2 (P6_3/mmc) and PtSe2 (P-3m1), and lies 114 meV per atom below those end members.", "Neither end member was found to have moments, and the cell was started with parallel spins on Pt. Another cell, which was started without spin, gave a mixing energy of 33.0 meV per atom, at x = 0.25. No other start was tried, so a lower state may exist.", "The structure is the supercell's average, in WSe2's symmetry, and the atoms lie up to 0.83 Å from its sites. A learned potential took the relaxation's first steps, and DFT finished it."]}, "run_times": {"this_property": ["r²SCAN+rVV10 single point, 9 runs (6 atoms): from 5 s (72 k-points) to 16 s (400 k-points, spin-polarised, light settings) on 4 vCPUs, summing to 88 s.", "r²SCAN+rVV10 single point, 7 runs: from 8 s (12 atoms, 200 k-points, spin-polarised, light settings) to 6.6 min (60 atoms, 72 k-points, spin-polarised) on 16 vCPUs (AMD EPYC), summing to 11 min.", "r²SCAN+rVV10 relaxation, 5 runs (6 atoms): from 3 s (98 k-points, 2 steps) to 14 s (363 k-points, 4 steps) on 4 vCPUs, summing to 44 s.", "r²SCAN+rVV10 relaxation, 4 runs: from 7 s (6 atoms, 484 k-points, 8 steps) to 26 min (60 atoms, 32 k-points, spin-polarised, 8 steps) on 16 vCPUs (AMD EPYC), summing to 31 min.", "r²SCAN+rVV10 single point with band energies, 3 runs (6 atoms): from 7 s (98 k-points, bands at 70 k-points) to 16 s (484 k-points, bands at 148 k-points) on 4 vCPUs, summing to 34 s.", "r²SCAN+rVV10 single point with band energies, 2 runs (60 atoms, 72 k-points, spin-polarised): 7.6 min (bands at 37 k-points) and 16 min (bands at 96 k-points) on 16 vCPUs (AMD EPYC).", "r²SCAN+rVV10+SOC single point with band energies (6 atoms, 72 k-points, bands at 9 k-points): 26 s on 4 vCPUs (Intel Xeon).", "The learned potential PET-MAD, first guess at the structure, which DFT may not use (6 atoms): 10 s on 4 vCPUs (AMD EPYC).", "The learned potential PET-OMat, relaxations of the shaken end members, with the choice of their supercell (60 atoms): 2.1 min on 4 vCPUs (AMD EPYC).", "icet and the learned potential PET-OMat, search for a special quasirandom structure, and its relaxation to start DFT from (60 atoms): 1.8 min on 4 vCPUs (AMD EPYC).", "r²SCAN+rVV10 relaxation, unconverged, 2 runs (60 atoms, 32 k-points, 6 steps): 5.8 min and 24 min (spin-polarised) on 16 vCPUs (AMD EPYC).", "HSE06 single point with band energies (60 atoms, 4 k-points, bands at 3 k-points, spin-polarised): 16 min on 32 vCPUs (Intel Xeon).", "PBEsol+U single point, 5 runs (60 atoms, 4 k-points, spin-polarised): 31 to 56 s each on 16 vCPUs (AMD EPYC), summing to 3.7 min.", "PBEsol+U search for the lowest filling of the orbitals (60 atoms, 4 k-points, spin-polarised, light settings): 12 min on 16 vCPUs (AMD EPYC).", "HSE06 single point with band energies (60 atoms, 4 k-points, bands at 3 k-points, spin-polarised): 75 min on 32 vCPUs (Intel Xeon).", "Together these used 79 vCPU-hours.", "Of these, the runs added for a random alloy's supercell (methods run: r²SCAN+rVV10, a learned potential, HSE06, PBEsol+U) used 79 vCPU-hours.", "A calculation may also rest on runs that weren't added for it.", "Its runs, timed or not, include those on its pure end members."]}}